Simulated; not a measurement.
{"formula": "InHf3N2", "space_group": "P6_3/mmc", "property": "pair of antisites", "of": {"defect": "Hf and In on each other's sites", "charge": 0}, "method": {"name": "r²SCAN supercell, relaxed in a fixed cell", "program": "dft", "known_error": "It wasn't checked against measurement; in our tests larger cells changed it by up to 0.52 eV, and may change it by more where the two atoms aren't neighbours or leave their sites."}, "notes": ["Two nearby atoms of unlike elements, from among Hf and In, were exchanged in a supercell of 108 atoms that repeats every 9.6 Å, and all atoms were relaxed in the fixed cell.", "An element's sites are numbered in the order in which the structure lists them.", "The values leave out spin–orbit coupling."], "structure": {"cell": {"a": 3.201, "c": 20.257}, "sites": [["In", "2b", 0, 0, 0.25], ["Hf", "2a", 0, 0, 0], ["Hf", "4f", "1/3", "2/3", 0.1287], ["N", "4f", "1/3", "2/3", 0.5632]], "relaxed_in": "r²SCAN", "starting_structure": "a calculated one from the Open Quantum Materials Database"}, "values": {"energy_to_exchange_two_nearby_atoms_eV": 2.9}, "ground_state": {"method": "r²SCAN", "program": "dft", "energy_above_hull_meV_per_atom": 27, "magnetic_order": "none"}, "notes_on_the_results": {"notes": ["The cheapest pair is Hf2–In (3.07 Å), whose exchange takes 2.90 eV.", "The mean distance to the atoms that were nearest to each site goes from 2.27 to 2.62 Å with In on Hf2's site (3 N) and from 3.14 to 3.12 Å with Hf on In's site (7 In and 5 Hf, which end at 2.87 to 3.32 Å).", "A learned potential (PET-OMat) gave DFT its first guess, and found no other low minimum by pushing the atoms around this pair, leaving aside any in which it goes back. A further pair was relaxed only with that potential, which puts Hf1–In (5.06 Å) higher, though it can misrank them."]}, "run_times": {"this_property": ["The learned potential PET-OMat, relaxations of a supercell with an antisite pair (108 atoms, 2 defect positions): 33 s on 16 vCPUs (Intel Xeon).", "r²SCAN relaxation in a fixed cell, 2 runs (108 atoms, 18 k-points): 3.3 min (4 steps) and 3.9 min (6 steps) on 16 vCPUs.", "r²SCAN single point, 2 runs (12 atoms): 7 s (162 k-points) and 32 s (972 k-points) on 4 vCPUs (Intel Xeon).", "r²SCAN single point (108 atoms, 108 k-points): 6.8 min on 16 vCPUs (AMD EPYC).", "Together these used 3.9 vCPU-hours.", "Its runs, timed or not, include those on the perfect crystal."]}}